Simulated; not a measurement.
{"formula": "YCu4In6", "space_group": "I-42m", "property": "electric field gradients and quadrupole couplings", "method": {"name": "r²SCAN", "program": "dft", "known_error": "In our tests on 74 crystals, 83 quadrupole couplings of various elements lay typically 10% from the measured ones, and within 25% four times in five, though small ones can be far off."}, "notes": ["The gradients are for atoms at rest. Vzz is the tensor's principal value of largest size. A coupling is the size of eQVzz/h, for the isotope's tabulated quadrupole moment Q (Stone, IAEA, INDC(NDS)-0833, 2021). A site's number counts its element's sites in the structure's order.", "Spin–orbit coupling is left out, which can move the gradients at and beside In. In our tests it moved some heavy elements' by next to nothing, and Bi's in Bi₂Se₃ by over half.", "At Y, In1 and In2, a coarser mesh of k-points may change the gradient by up to a quarter, or by 0.04 × 10²¹ V/m² where it is small."], "values": {"sites": {"Y": {"Vzz_1e21_V_per_m2": 2.72, "asymmetry": 0.0}, "Cu": {"Vzz_1e21_V_per_m2": -1.91, "asymmetry": 0.64, "Vzz_axis": "at 38° to its shortest bond (to Cu)", "isotope": "63Cu", "quadrupole_coupling_size_MHz": 10.2, "highest_NQR_line_MHz": 5.43}, "In1": {"Vzz_1e21_V_per_m2": 19.2, "asymmetry": 0.3, "isotope": "115In", "quadrupole_coupling_size_MHz": 359, "highest_NQR_line_MHz": 59.4}, "In2": {"Vzz_1e21_V_per_m2": -14.8, "asymmetry": 0.66, "isotope": "115In", "quadrupole_coupling_size_MHz": 277, "highest_NQR_line_MHz": 44.5}}}, "structure": {"cell": {"a": 6.764, "c": 9.638}, "sites": [["Y", "2a", 0, 0, 0], ["Cu", "8i", 0.16, 0.16, 0.4327], ["In", "4c", 0, 0.5, 0], ["In", "8i", 0.1878, 0.1878, 0.7148]], "relaxed_in": "r²SCAN", "starting_structure": "a calculated one from the Alexandria database"}, "ground_state": {"method": "r²SCAN", "program": "dft", "energy_above_hull_meV_per_atom": 44, "magnetic_order": "none"}, "notes_on_the_results": {"notes": ["By Löwdin's projections, Cu's d orbitals hold 9.74 electrons, and dxy + dx²−y² − (dxz + dyz)/2 − dz² is −0.01, with z along the axis of Vzz. These counts move charge from anions to cations, so they compare only between sites with like neighbours, and to about 0.03 electron. A positive imbalance makes Vzz more positive, but uneven p orbitals, which aren't counted, often outweigh it."]}, "run_times": {"this_property": ["r²SCAN single point with electric field gradients (11 atoms, 10×10×10 k-mesh): 21 s on 16 vCPUs (Intel Xeon).", "r²SCAN single point with electric field gradients (11 atoms, 432 k-points): 38 s on 4 vCPUs (Intel Xeon).", "r²SCAN single point (11 atoms, 432 k-points): 66 s on 4 vCPUs (Intel Xeon).", "Together these used 13 vCPU-minutes."]}}